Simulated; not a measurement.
{"material": "amorphous Si₅₉C₄₁ at 2.348 g/cm³", "nominal_atomic_percent": {"C": 41.0, "Si": 59.0}, "how_its_cells_were_made": "Learned potentials (NEPs) cooled 6 melts of about 100 atoms (starting temperature 3300 to 3800 K) at 29 to 130 K/ps, at the stated density. Of several coolings of each, the amorphous one of lowest energy was annealed by the learned potential PET-MAD. The amorphous ones were 5 from the NEP fitted to PBEsol. VASP, in r²SCAN+rVV10 without spin, then relaxed each glass's atoms at 0 K. Springs hindered gas molecules from forming while it was hot. The density is an input. So fast a quench leaves far more dangling bonds than a real film has, and the composition may really crystallise or unmix.", "remarks": ["Some of these results are doubtful; see the notes after them."], "cell": "Number 4 of 5. One cell's values scatter about the glass's.", "atoms_in_the_cell": {"C": 41, "Si": 59}, "structure": {"method": "A learned potential's quench, last relaxed in r²SCAN+rVV10 by our DFT code.", "cubic_cell_side_angstrom": 11.498, "positions_angstrom": {"C": [[5.41, 1.93, 1.34], [8.56, 7.36, 4.31], [7.52, 9.28, 6.86], [5.53, 10.9, 5.8], [4.03, 2.92, 10.27], [11.1, 11.41, 4.43], [8.85, 6.76, 11.1], [8.13, 10.47, 4.56], [6.37, 4.66, 10.85], [7.83, 1.37, 6.67], [0.29, 7.42, 10.22], [10.45, 2.88, 7.2], [4.61, 5.3, 8.5], [8.37, 1.7, 3.37], [6.01, 11.16, 2.67], [9.7, 7.03, 7.87], [6.68, 1.49, 9.79], [4.9, 9.65, 8.74], [8.12, 4.21, 4.39], [3.84, 3.53, 4.09], [10.62, 9.21, 5.99], [3.12, 6.63, 4.52], [5.98, 5.56, 5.58], [2.06, 9.52, 5.21], [7.96, 8.97, 1.58], [10.35, 4.58, 9.46], [9.46, 0.81, 9.33], [7.78, 9.35, 9.83], [6.75, 6.98, 8.41], [4.84, 2.5, 7.11], [7.88, 0.05, 0.58], [10.23, 9.61, 0.24], [9.34, 5.79, 6.79], [5.79, 8.27, 3.6], [7.53, 3.82, 8.42], [0.79, 4.67, 5.43], [1.89, 3.86, 8.27], [5.4, 7.45, 10.95], [1.53, 7.07, 7.34], [4.55, 7.95, 6.43], [7.4, 6.03, 1.89]], "Si": [[10.91, 5.91, 5.36], [9.29, 4.24, 7.89], [2.7, 7.85, 5.98], [3.69, 3.56, 8.57], [2.9, 9.67, 8.76], [4.52, 0.67, 2.46], [4.23, 0.79, 6.16], [5.27, 3.58, 5.49], [9.33, 0.02, 3.59], [1.79, 5.13, 7.01], [9.24, 5.7, 1.2], [3.94, 6.32, 10.1], [3.26, 1.7, 4.18], [4.33, 8.58, 2.44], [7.09, 1.11, 1.94], [10.68, 1.81, 10.17], [9.21, 10.44, 1.48], [7.97, 5.79, 5.4], [6.61, 2.21, 7.95], [1.87, 7.51, 9.22], [9.65, 3.78, 11.08], [6.42, 5.2, 9.03], [7.45, 2.46, 4.96], [9.55, 3.32, 3.55], [11.25, 3.12, 5.5], [9.59, 1.24, 7.51], [7.4, 11.1, 6.19], [10.98, 11.09, 6.38], [6.26, 10.14, 4.15], [4.82, 9.06, 0.28], [6.1, 8.41, 9.53], [0.25, 9.59, 4.5], [7.45, 7.7, 2.83], [6.88, 4.67, 2.99], [5.33, 6.47, 7.25], [0.07, 8.52, 0.15], [7.97, 0.06, 10.18], [2.6, 7.13, 2.81], [4.98, 7.05, 4.83], [6.92, 6.26, 0.06], [8.71, 8.61, 11.31], [4.5, 4.35, 11.28], [2.57, 9.81, 3.34], [4.85, 3.64, 2.17], [8.19, 8.2, 8.22], [5.06, 1.57, 10.8], [6.65, 10.18, 1.15], [8.75, 8.94, 5.41], [11.21, 7.64, 6.86], [2.16, 10.84, 6.65], [0.89, 1.23, 4.73], [4.26, 10.77, 10.23], [10.25, 6.47, 9.69], [10.15, 6.69, 3.32], [7.5, 3.23, 10.26], [0.6, 8.29, 2.5], [5.53, 9.44, 6.98], [0.21, 3.36, 8.69], [2.66, 4.86, 4.89]]}}, "density": {"method": "It's an input.", "g_per_cm3": 2.35}, "pressure": {"method": "The static pressure at that density, in r²SCAN+rVV10 by our DFT code.", "known_error": "It was within 1.5 GPa of VASP's in 19 films. It depends on the quench, and isn't a prediction of a deposited film's stress.", "gpa": -7.7}, "thermal_conductivity": {"method": "Calculated by the harmonic theory of Allen and Feldman, in r²SCAN+rVV10 without spin, by our plane-wave PAW DFT code. That relaxed the cell's atoms again at its volume, to 0.003 eV/Å, and found its force constants by perturbation theory, at 500 eV and the k-point (¼, ¼, ¼). They were interpolated to 4×4×4 wavevectors. The long-ranged forces of the Born charges are left out in this cell, where the filled and empty levels at that k-point, which may be a defect's, lie within 0.5 eV, and the levels there are smeared by 0.05 eV. A mode's diffusivity sums its couplings to the others by the heat flux, and we gave that sum's delta function a Gaussian's standard deviation of 1.5 meV, which is four spacings of the lower half of the modes. The modes have Bose–Einstein statistics, and the structure is frozen at every temperature. Anharmonicity, the long free paths of sound waves, any electrons' heat and a film's interfaces are left out.", "known_error": "It failed its check, and can read far too low. For 17 films of silicon nitride, silicon and carbon at room temperature, it gave a median 0.7 of the measured value, and 0.4 to 1.0 for eight in ten. It told them apart no better than one constant does. Hydrogenated silicon came out at a third of the measured value, and a bulk diamond-like carbon at under a tenth. Three carbon films read 0.8 to 1.5 at room temperature, and 0.4 to 0.9 at 100 K.", "cautions": ["Some of these results are doubtful; see the notes after them."], "at_300_k_w_per_m_k": 0.817, "along_x_y_and_z_at_300_k_w_per_m_k": [0.782, 0.868, 0.8], "by_temperature_w_per_m_k": {"100 K": 0.377, "150 K": 0.562, "200 K": 0.684, "250 K": 0.764, "300 K": 0.817, "400 K": 0.879, "500 K": 0.912, "600 K": 0.932}, "notes_on_the_results": {"cautions": ["In this cell, halving or doubling the Gaussian changes the value at 100 K by 15%."]}}, "notes_on_the_results": {"remarks": ["1 of the 6 melts ended with crystallites or stacked layers, and is left out.", "The cells that count have small voids, as 4% of their volume lies over 2.5 Å from any atom."]}, "run_times": ["r²SCAN+rVV10 relaxation, perturbation theory and Allen–Feldman sums in our DFT code (100 atoms): 328 s on 16 vCPUs (AMD EPYC)."]}